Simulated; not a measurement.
{"formula": "MgZn(SO4)2", "space_group": "P2_1/c", "property": "quasiparticle band gap", "method": {"name": "G₀W₀ from r²SCAN, without phonons or spin–orbit coupling, but for the values that name the coupling", "program": "dft", "known_error": "In our tests on 11 crystals to which it gave over 7 eV, G₀W₀ from r²SCAN missed the measured band gap by 0.45 eV on average and by up to 0.9, and was too wide in all five oxides and too narrow in three of four fluorides."}, "notes": ["For the gap with spin–orbit coupling, each band edge is moved as the coupling moves it in r²SCAN.", "Excitons absorb light below this gap: by some tens of meV in a covalent semiconductor, by up to several tenths of an eV in an oxide, and by 1 to 4 eV where molecular ions or separate groups, such as NO₂⁻ or VO₄³⁻, hold them.", "The DFT code gives the quasiparticle levels, and our own scripts extrapolate them in plane waves and k-points and interpolate them onto a denser mesh of k-points.", "Coordinates of k are in the reciprocal axes of the conventional cell."], "values": {"band_gap_eV": 8.4, "gap_type": "indirect", "valence_top_at": "zone-boundary point k = (0, 0, 0.5)", "conduction_bottom_at": "Γ", "least_direct_gap_eV": 8.56, "least_direct_gap_at": "Γ", "numerical_error_eV": 0.09, "quasiparticle_weight_at_valence_top": 0.81, "quasiparticle_weight_at_conduction_bottom": 0.86, "gap_between_the_same_states_in_r²SCAN_eV": 5.56, "gap_between_the_same_states_with_bare_exchange_eV": 16.3, "band_gap_with_spin_orbit_eV": 8.4, "least_direct_gap_with_spin_orbit_eV": 8.56}, "structure": {"cell": {"a": 4.77, "b": 8.606, "c": 8.081, "beta": 124.26}, "sites": [["Mg", "2a", 0, 0, 0], ["Zn", "2d", 0.5, 0, 0.5], ["S", "4e", 0.2817, 0.1784, 0.7535], ["O", "4e", -0.0063, 0.1248, 0.7611], ["O", "4e", 0.2334, 0.1218, 0.5674], ["O", "4e", 0.2898, 0.1473, 0.2461], ["O", "4e", 0.399, 0.6276, 0.5671]], "relaxed_in": "r²SCAN", "starting_structure": "a guess, made by putting other elements into another crystal's structure, and relaxing or resizing it with learned potentials"}, "ground_state": {"method": "r²SCAN", "program": "dft", "energy_above_hull_meV_per_atom": 2, "band_gap_eV": 5.55, "magnetic_order": "none"}, "notes_on_the_results": {"notes": ["On 24 k-points, with the screening and the empty bands cut off at 100 eV, G₀W₀'s gap is an unconverged 8.02 eV. Extrapolating the mesh, from 12 and 24 points, changes that by −0.01 eV. Extrapolating the basis, by runs with harder PAW files and cutoffs of up to 260 eV on a coarser mesh, and by a remainder that is fitted to higher cutoffs in small cells, changes it by +0.39 eV. An edge lies between the mesh's points, where the correction is interpolated. The numerical error is about ±0.09 eV, mostly from the basis.", "Leaving out phonons usually makes so wide a gap wider than the real one, but G₀W₀ itself can fall short here, and the two errors then partly cancel: against measured gaps with the phonons' narrowing removed, G₀W₀ from r²SCAN was 0.3 eV too narrow in MgO and 0.9 in LiF.", "Spin–orbit coupling changes r²SCAN's gap by under 0.02 eV."]}, "run_times": {"this_property": ["G₀W₀@r²SCAN quasiparticle energies with their ground state, 4 runs (24 atoms): from 23 s (2 k-points, 705 bands, 100 eV screening cutoff) to 65 s (2 k-points, 1,410 bands, 165 eV screening cutoff) on 4 vCPUs (Intel Xeon), summing to 3.2 min.", "G₀W₀@r²SCAN quasiparticle energies with their ground state, 2 runs (24 atoms): 26 s (24 k-points, 705 bands, 100 eV screening cutoff) and 80 s (2 k-points, 2,700 bands, 260 eV screening cutoff) on 16 vCPUs (Intel Xeon).", "r²SCAN single point with band energies, 2 runs (24 atoms, 36 k-points): 16 s (bands at 10 k-points) and 18 s (bands at 2 k-points) on 4 vCPUs (Intel Xeon).", "r²SCAN+SOC single point with band energies (24 atoms, 36 k-points, with a search for the band edges over many further k-points): 27 s on 16 vCPUs (Intel Xeon).", "Together these used 51 vCPU-minutes."]}}